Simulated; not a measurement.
{"formula": "NbAs", "space_group": "P6_3/mmc", "property": "relaxed structure and formation energy", "method": {"name": "r²SCAN", "program": "dft", "known_error": "On compounds other than oxides and halides in our tests, it missed measured formation enthalpies by 0.06 eV per atom and volumes by 1.6% on average. Its competing phases and elements may have used one too. Put on one zero, their energies agreed within 0.13 meV per atom in nine of ten, but about one magnetic run in fifty ended in another state."}, "notes": ["A learned potential took the relaxation's first steps, and DFT finished it. No distortion of lower symmetry was looked for, except any that an order of spins or orbitals brings, so the crystal may be unstable against one.", "The hull is built from a list of measured and predicted phases of these elements, in the same method. Most of those were relaxed by a learned potential and then loosely by DFT, which in a few left the potential's cell as it was.", "In our tests the cohesive energies of 22 transition metals missed by 0.4 eV per atom on average, and a compound carries its elements' errors in proportion.", "The states at the Fermi level are averaged over about 0.1 eV.", "The formation energy is relative to bcc Nb and black As (not its usual form)."], "values": {"formation_energy_eV_per_atom": -0.716, "energy_above_hull_meV_per_atom": 77, "cohesive_energy_eV_per_atom": 5.37, "band_gap_eV": 0.0, "states_at_fermi_level_per_eV_per_atom": 0.45, "unenhanced_sommerfeld_coefficient_mJ_per_K2_per_mol_of_atoms": 1.06, "density_g_per_cm3": 7.93, "volume_Å3_per_atom": 17.58, "magnetic_order": "none", "dimensions_of_bonding": 3, "is_polar": false, "nearest_neighbours_Å": {"Nb–As": 2.63}, "neighbours": {"Nb": "6 As at 2.63 Å and 8 Nb (6 at 3.41 and 2 at 3.49 Å) [NbAs₆ octahedron, angles 81 to 99°]", "As": "6 Nb at 2.63 Å"}, "lowest_mixture_of_other_formulas": [{"formula": "Nb5As4", "space_group": "I4/m", "share_of_atoms": 0.75, "formation_energy_eV_per_atom": -0.711, "structure_is_by_analogy": true}, {"formula": "NbAs2", "space_group": "C2/m", "share_of_atoms": 0.25, "formation_energy_eV_per_atom": -0.608, "structure_is_from": "the Materials Project"}], "energy_above_that_mixture_meV_per_atom": -31}, "measured": ["Measured on NbAs (I41md): Sommerfeld coefficient 0.045 mJ/(K² mol of atoms) (give or take 0.01, below 7 K, by thermal relaxation calorimetry, on three single crystals together).", "Measured on NbAs (I41md): band gap 0 eV (a metal, no gap).", "Measured on NbAs (I41md): band gap 0 eV (metallic, no gap).", "Measured on NbAs (tetragonal, I41md): density 7.93 g/cm³.", "Measured on NbAs (I41md): volume 17.39 Å³/atom (diffraction)."], "structure": {"cell": {"a": 3.412, "c": 6.974}, "sites": [["Nb", "2a", 0, 0, 0], ["As", "2c", "1/3", "2/3", 0.25]], "relaxed_in": "r²SCAN", "before_relaxation": {"source": "a calculated one from the Alexandria database", "space_group": "P6_3/mmc", "cell": {"a": 3.41, "c": 7.051}, "sites": [["Nb", "2a", 0, 0, 0], ["As", "2c", "1/3", "2/3", 0.25]]}}, "notes_on_the_results": {"notes": ["The crystal lies 77 meV per atom above another structure of this formula, a measured one (COD 1537320) in space group I4_1md. That structure has a formation energy of −0.792 eV per atom and 17.6 Å³ per atom, and is listed with 4 atoms in its primitive cell. On its own mesh of k-points, that structure's gap is zero in r²SCAN.", "No lower state came from starting with parallel spins."]}, "run_times": {"relaxation_and_ground_state": ["The learned potential PET-MAD, first guess at the structure, which DFT may not use (4 atoms): 15 s on 4 vCPUs (AMD EPYC).", "r²SCAN single point, 4 runs (4 atoms): from 4 s (196 k-points, spin-polarised) to 7 s (500 k-points, spin-polarised, light settings) on 4 vCPUs (AMD EPYC), summing to 21 s.", "r²SCAN relaxation (4 atoms, 726 k-points, 5 steps): 10 s on 4 vCPUs (AMD EPYC).", "r²SCAN relaxation (4 atoms, 3,610 k-points, 4 steps): 10 s on 16 vCPUs (AMD EPYC).", "r²SCAN single point with band energies (4 atoms, 864 k-points, bands at 260 k-points): 11 s on 4 vCPUs (AMD EPYC).", "Together these used 6.5 vCPU-minutes."]}}